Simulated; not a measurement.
{"title": "H₂O breaking the Si–Si dimer bond of (*Si)₂(*SiH)SiF, on Si(100)-(2×1), with one H on each dimer atom", "sort": "cleavage of a dimer bond", "process": "chemical etching, by neutral molecules or atoms in a vacuum, with no ions, light or solvent", "equation": "(*Si)₂(*SiH)SiF + H₂O(g) → (*Si)₂SiF(OH) + *SiH₂", "notation": "A star marks an atom that is bound to the rest of the solid, a dot a dangling bond, and (g) one molecule or atom in the gas.", "surface": "Si(100)-(2×1), with one H on each dimer atom. On the reacting Si atom, F took the place of H.", "molecules": ["H₂O, water"], "series": [{"series": "A molecule breaks one of a surface atom's bonds (the proton's relay: none; the surface: Si(100)-(2×1), with one H on each dimer atom; the site: 1; the bond: to *SiH (a dimer bond); the atom's end groups: F; the atom's bonds to the solid: 3)", "what_changes": "the etchant", "here": "H₂O"}, {"series": "A molecule breaks one of a surface atom's bonds (the etchant: H₂O; the proton's relay: none; the surface: Si(100)-(2×1), with one H on each dimer atom; the site: 1; the atom's end groups: F; the atom's bonds to the solid: 3; the kind of bond: one to the solid)", "what_changes": "the bond", "here": "to *SiH (a dimer bond)"}, {"series": "A molecule breaks one of a surface atom's bonds (the etchant: H₂O; the proton's relay: none; the surface: Si(100)-(2×1), with one H on each dimer atom; the site: 1; the bond: to *SiH (a dimer bond); the atom's bonds to the solid: 3)", "what_changes": "the atom's end groups", "here": "F"}, {"series": "A molecule breaks one of a surface atom's bonds (the etchant: H₂O; the proton's relay: none; the atom's end groups: F; the atom's bonds to the solid: 3; the kind of bond: one to the solid)", "what_changes": "the surface and its site, and where an atom has unlike bonds the one that breaks", "here": "Si(100)-(2×1), with one H on each dimer atom; site 1; (*Si)₂(*SiH)SiF; bond to *SiH (a dimer bond)"}, {"series": "A molecule breaks one of a surface atom's bonds (the etchant: H₂O; the proton's relay: none; the surface: Si(100)-(2×1), with one H on each dimer atom; the site: 1; the atom's end groups at first: F; the kind of bond: one to the solid; the earlier steps' gas: HF)", "what_changes": "the number of earlier steps on that atom, and where an atom has unlike bonds the one that breaks", "here": "0, (*Si)₂(*SiH)SiF, bond to *SiH (a dimer bond)"}], "method": {"slab": "The slab was cut from the bulk crystal, with 7 atomic layers and an H-capped back. The lowest 2 layers and their H are held. For this record DFT relaxed all but the 32 held atoms of the slab's 80 (Si₅₆H₂₃F), in a periodic cell of 10.87 by 10.87 Å at 90° (1.18 nm²) that is 25 Å high.", "dft": "Plane-wave PAW DFT, with a cutoff of 570 eV (around which the plane waves fade out), a 2×2 mesh of k-points shifted from Γ by 0.5 and 0.5 of a step, Gaussian smearing of 0.01 eV and a dipole correction. Each gas is one molecule in a box, at the same cutoff. Structures were converged on r²SCAN+rVV10's own forces, to 0.03 eV/Å unless a doubt says otherwise, by our optimiser, in which a learned potential only chooses the next point. Each energy is then a single point with a search for lower electronic states, magnetic ones included. The values in HSE06-D3(BJ), rev-vdW-DF2, RPBE and ωB97M-V are such single points on r²SCAN+rVV10's structures, and not those methods' own minima or saddles. RPBE has no dispersion term, so can put a state that dispersion binds, as it does a large adsorbed molecule, far too high.", "search": "Paths were searched with the potential PET-MAD (PET-MAD-S 1.6, learned from r²SCAN without spin), with D3(BJ) added. From 1 choice of reacting atoms it relaxed 106 poses with the bonds half made, tried to climb from 12 of them to saddles, and drove the bonds from 10 other starts, and found 22 paths, repeats included. 2 of the lowest paths were then tried in DFT. The record gives one that runs downhill from the gas if there is one, and otherwise the lowest, preferring those without side reactions. Each saddle has a negative curvature in DFT, and was followed down on both sides. A lower path, or another reaction altogether, may exist. Any barrier between the gas and the path's start wasn't searched for in DFT. Beside those counts, a second search from 27 new starts, with another learned potential, offered DFT one further path. The lowest product was also sought by a second search, from new starts. DFT also relaxed an adsorbed form that an earlier search had met on this surface, for this step or another. That gave the adsorbed complex.", "clusters": "A value “on a cluster” is the slab's in ωB97M-V, plus the named method's less ωB97M-V's on H15FOSi9, which is cut from each structure around the reacting atoms, with H on its 12 cut bonds. A gas is its own cluster. Those runs are the DFT code's, all-electron and scalar-relativistic, with the functionals in x2c-TZVPPall with added diffuse functions, and with no counterpoise correction. CCSD(T) is on restricted Hartree–Fock orbitals, with a frozen core and frozen natural orbitals, in x2c-TZVPPall, and MP2 adds the step to x2c-QZVPPall with diffuse functions, without extrapolating. Whatever the cluster leaves out, such as most of a molecule's binding by dispersion, stays the hybrid's. As a test of the cut, the change from r²SCAN+rVV10 to ωB97M-V in the barrier differs by 0.03 eV between cluster and slab, or 3% of that value.", "zero_point_terms": "They are harmonic, from the vibrations of 11 atoms at and around the reacting bonds, with all the others held.", "warnings": "The optimiser's points go through the program's interface for dynamics, which can warn of a trajectory's energy whenever the search jumps to an unrelated structure. A real change of electronic state at a given structure shows against its single point, and is then listed as a doubt."}, "known_errors": ["Where 17 saddles from the same search were set against experiments, mostly for small molecules on silicon and metals, r²SCAN+rVV10's energy from the gas was off by 0.38 eV on average (70% of their mean size), and too low in 16. Against seven measured activation energies of eliminations from silanes, halodisilanes and germanes in the gas, r²SCAN+rVV10 with zero-point terms was off by 0.18 eV on average (8%), and missed our mark on the changes between like reactions (0.28 eV off, or about 100% of their mean size). On those molecules ωB97M-V (7%) and CCSD(T) (5%) met our marks. The highest step of one atom's removal didn't predict the measured activation energies of eight whole etches of Si and SiO₂, and missed our mark. Three of those, all by halogens or their atoms, had a stage for which no path to a stable product was found, and the other five were off by 0.8 eV on average (about 80%).", "In a random 44 steps with a whole barrier, a harder search from another seed moved that by a mean 0.04 eV (3%), and lowered no highest saddle by over 0.05 eV, but in two it found only a barrier 0.3 or 0.5 eV (5 or 48%) higher. Of eight with a partial or stray path, it lowered one by 1.05 eV (75% of those barriers' mean). Of 11 with no barrier, it gave a saddle in one. ", "Energies are electronic ones, extrapolated to no smearing, with no zero-point, thermal or entropy terms and no spin–orbit coupling. They hold for this slab and coverage, and the slab's size wasn't varied for this case."], "doubts": ["This is the flat monohydride, whereas a wafer that was last cleaned in HF is rougher and richer in H."], "reacting_bonds": {"mechanism_searched": "The reacting Si atom gains OH, and the Si atom from which it parts gains H.", "site_and_mechanism": "directly", "bonds_to_form": ["Si49–O81", "Si52–H82"], "bonds_to_break": ["O81–H82", "Si49–Si52"]}, "outcome": "One saddle was found on the path.", "values": [{"quantity": "barrier", "definition": "The energy of the saddle less that of the adsorbed complex. The path itself starts 0.06 eV above the latter, and no barrier between those two was calculated.", "eV": {"r²SCAN+rVV10": 1.15, "CCSD(T) on a cluster": 1.34, "HSE06-D3(BJ)": 1.15, "rev-vdW-DF2": 1.11, "RPBE": 1.25, "ωB97M-V": 1.23}, "agreement": "The slab's 4 methods with dispersion span 0.12 eV, or 10% of r²SCAN+rVV10's value.", "zero_point_term_to_add_eV": {"r²SCAN+rVV10": -0.03}}, {"quantity": "saddle's energy from the gas", "definition": "The energy of the saddle less that of the reactants apart. It's negative where the saddle lies below the gas's level.", "eV": {"r²SCAN+rVV10": 0.8, "CCSD(T) on a cluster": 0.98, "HSE06-D3(BJ)": 0.85, "rev-vdW-DF2": 0.81, "RPBE": 1.3, "ωB97M-V": 0.86}, "agreement": "The slab's 4 methods with dispersion agree on the sign, and span 0.06 eV, or 7% of r²SCAN+rVV10's value. RPBE, without dispersion, has the same sign as r²SCAN+rVV10.", "zero_point_term_to_add_eV": {"r²SCAN+rVV10": 0.03}}, {"quantity": "reverse barrier", "definition": "The energy of the saddle less that of the path's end.", "eV": {"r²SCAN+rVV10": 1.95, "CCSD(T) on a cluster": 2.15, "HSE06-D3(BJ)": 1.84, "rev-vdW-DF2": 1.82, "RPBE": 1.76, "ωB97M-V": 2.09}, "agreement": "The slab's 4 methods with dispersion span 0.27 eV, or 14% of r²SCAN+rVV10's value.", "zero_point_term_to_add_eV": {"r²SCAN+rVV10": 0.02}}, {"quantity": "largest rise", "definition": "Each method's own largest rise from one state to a later one, between the reactants and the products, among the states that it calculated. In r²SCAN+rVV10 it's from the adsorbed complex to the saddle.", "eV": {"r²SCAN+rVV10": 1.15, "CCSD(T) on a cluster": 1.34, "HSE06-D3(BJ)": 1.15, "rev-vdW-DF2": 1.11, "RPBE": 1.3, "ωB97M-V": 1.23}, "agreement": "The slab's 4 methods with dispersion span 0.12 eV, or 10% of r²SCAN+rVV10's value.", "zero_point_term_to_add_eV": {"r²SCAN+rVV10": -0.03}}, {"quantity": "adsorption energy", "definition": "The energy of the adsorbed complex less that of the reactants apart. It's negative where the gas binds, before it reacts. Only places near the reacting sites were searched.", "eV": {"r²SCAN+rVV10": -0.35, "CCSD(T) on a cluster": -0.35, "HSE06-D3(BJ)": -0.31, "rev-vdW-DF2": -0.3, "RPBE": 0.06, "ωB97M-V": -0.37}, "agreement": "The slab's 4 methods with dispersion agree on the sign, and span 0.07 eV, or 20% of r²SCAN+rVV10's value. RPBE, without dispersion, has the opposite sign to r²SCAN+rVV10.", "zero_point_term_to_add_eV": {"r²SCAN+rVV10": 0.06}}, {"quantity": "reaction energy", "definition": "The energy of the path's end less that of the reactants apart. It's negative where the step releases energy. The product is the minimum in which this path ends, and may not be the lowest.", "eV": {"r²SCAN+rVV10": -1.15, "CCSD(T) on a cluster": -1.17, "HSE06-D3(BJ)": -0.99, "rev-vdW-DF2": -1.01, "RPBE": -0.46, "ωB97M-V": -1.23}, "agreement": "The slab's 4 methods with dispersion agree on the sign, and span 0.24 eV, or 21% of r²SCAN+rVV10's value. RPBE, without dispersion, has the same sign as r²SCAN+rVV10.", "zero_point_term_to_add_eV": {"r²SCAN+rVV10": 0.01}}], "rate_constants": {"about": "log₁₀ of rates in s⁻¹ over one saddle at one site, by harmonic transition-state theory. Each takes its method's energies, and r²SCAN+rVV10's quantum vibrations of the atoms that the zero-point terms cover, with those under 50 cm⁻¹ raised to that. The spread is that of the methods with dispersion. It isn't the whole error, since tunnelling, other paths, anharmonic motion and the other atoms' entropy are left out. None is given where a barrier is too low for the theory, or from a molecule that the method binds by under 3kT. They haven't been checked against measurements, and aren't rates of growth or etching.", "tables": [{"of": "From the gas over the saddle. It's for a free site and an ideal gas at 1 Torr, and holds while adsorbed molecules mostly desorb again. None is given where they would mostly fill the site.", "rates": [{"celsius": 25, "log10_per_second": {"r²SCAN+rVV10": -11.5, "CCSD(T) on a cluster": -14.5, "HSE06-D3(BJ)": -12.2, "rev-vdW-DF2": -11.6, "RPBE": -19.9, "ωB97M-V": -12.5}, "spread_in_decades": 3.0}, {"celsius": 250, "log10_per_second": {"r²SCAN+rVV10": -5.6, "CCSD(T) on a cluster": -7.3, "HSE06-D3(BJ)": -6.0, "rev-vdW-DF2": -5.6, "RPBE": -10.4, "ωB97M-V": -6.1}, "spread_in_decades": 1.7}, {"celsius": 600, "log10_per_second": {"r²SCAN+rVV10": -2.3, "CCSD(T) on a cluster": -3.3, "HSE06-D3(BJ)": -2.5, "rev-vdW-DF2": -2.3, "RPBE": -5.2, "ωB97M-V": -2.6}, "spread_in_decades": 1.0}]}, {"of": "From the adsorbed complex over the saddle. The molecule can desorb instead, so this doesn't rank gases by how readily they react.", "rates": [{"celsius": 25, "log10_per_second": {"r²SCAN+rVV10": -7.1, "CCSD(T) on a cluster": -10.3, "HSE06-D3(BJ)": -7.2, "rev-vdW-DF2": -6.4, "RPBE": null, "ωB97M-V": -8.5}, "spread_in_decades": 3.9}, {"celsius": 250, "log10_per_second": {"r²SCAN+rVV10": 0.8, "CCSD(T) on a cluster": -1.0, "HSE06-D3(BJ)": 0.8, "rev-vdW-DF2": 1.2, "RPBE": null, "ωB97M-V": 0.0}, "spread_in_decades": 2.2}, {"celsius": 600, "log10_per_second": {"r²SCAN+rVV10": 5.0, "CCSD(T) on a cluster": 3.9, "HSE06-D3(BJ)": 5.0, "rev-vdW-DF2": 5.2, "RPBE": null, "ωB97M-V": 4.5}, "spread_in_decades": 1.3}]}, {"of": "Backwards from the path's end over the saddle.", "rates": [{"celsius": 25, "log10_per_second": {"r²SCAN+rVV10": -20.9, "CCSD(T) on a cluster": -24.2, "HSE06-D3(BJ)": -19.0, "rev-vdW-DF2": -18.7, "RPBE": -17.7, "ωB97M-V": -23.3}, "spread_in_decades": 5.5}, {"celsius": 250, "log10_per_second": {"r²SCAN+rVV10": -6.5, "CCSD(T) on a cluster": -8.4, "HSE06-D3(BJ)": -5.4, "rev-vdW-DF2": -5.2, "RPBE": -4.7, "ωB97M-V": -7.9}, "spread_in_decades": 3.2}, {"celsius": 600, "log10_per_second": {"r²SCAN+rVV10": 1.1, "CCSD(T) on a cluster": 0.0, "HSE06-D3(BJ)": 1.8, "rev-vdW-DF2": 1.9, "RPBE": 2.2, "ωB97M-V": 0.3}, "spread_in_decades": 1.9}]}]}, "notes": ["A separate search over sites and conformers found no product of this equation alone that lies more than 0.05 eV below this path's."], "states": {"about": "All of these are r²SCAN+rVV10's, unless a key names another method. An atom's number is its place in the cell, and a bonded neighbour is any atom within about 1.3 times the sum of the covalent radii, which at a saddle can be a mere contact. Energies count from the surface before the step, with any arriving gas far away. An imaginary wavenumber is from DFT's curvature along a direction that the optimiser's model gave, so its size is a lower limit. Stiff vibrations are the harmonic ones above 1300 cm⁻¹, of the atoms around the reacting bonds alone. Bader's charges are left out where their basins were doubtful, and on a slab with covalent bonds between like atoms, where their signs can mislead. Löwdin's are on another scale, and are too positive by the electrons that their orbitals miss, as their mean shows. A slab's gap and edges are those of the whole thin slab at its k-points, surface states and underside included, so they aren't the material's own. Those points omit Γ, so they can overstate even the slab's gap, and serve only to compare states. Where a molecule has no bound empty level, its LUMO is a state of its box. The dipole is the whole cell's, and is positive where its positive end is on top.", "in_order": [{"state": "the surface before the step", "is": "a minimum", "lengths_Å": {"Si49–Si52": 2.41}, "stiff_vibrations_per_cm": [2159], "bonded_neighbours_Å": {"Si49": "F80 1.61, Si48 2.35, Si41 2.35, Si52 2.41", "Si52": "H75 1.49, Si43 2.35, Si44 2.35, Si49 2.41"}, "loewdin_charges_e": {"Si49": 0.7, "Si52": 0.12, "mean of all atoms": 0.04}, "gap_eV": {"r²SCAN+rVV10": 1.65, "HSE06-D3(BJ)": 2.08}, "band_edges_from_the_vacuum_eV": {"r²SCAN+rVV10": {"highest_filled": -5.43, "lowest_empty": -3.78}, "HSE06-D3(BJ)": {"highest_filled": -5.68, "lowest_empty": -3.6}}, "dipole_e_Å": -0.09}, {"state": "the arriving gas", "is": "a molecule of H₂O", "lengths_Å": {"O81–H82": 0.96}, "stiff_vibrations_per_cm": [1643, 3811, 3912], "bonded_neighbours_Å": {"O81": "H82 0.96, H83 0.96", "H82": "O81 0.96"}, "loewdin_charges_e": {"O81": -0.73, "H82": 0.43, "mean of all atoms": 0.04}, "homo_lumo_gap_eV": {"r²SCAN+rVV10": 7.22, "HSE06-D3(BJ)": 7.97}}, {"state": "the adsorbed complex", "is": "a minimum off the path, the lowest that was found with the gas whole, which may lie at another site", "energy_eV": -0.35, "lengths_Å": {"O81–H82": 0.96, "H83–F80": 1.96, "O81–Si48": 3.28}, "stiff_vibrations_per_cm": [1636, 2158, 3745, 3860], "bonded_neighbours_Å": {"Si48": "Si49 2.35, Si56 2.36, Si36 2.36, Si33 2.38", "F80": "Si49 1.63", "O81": "H82 0.96, H83 0.97", "H82": "O81 0.96", "H83": "O81 0.97"}, "loewdin_charges_e": {"Si48": 0.0, "F80": -0.48, "O81": -0.72, "H82": 0.41, "H83": 0.41, "mean of all atoms": 0.04}, "gap_eV": {"r²SCAN+rVV10": 1.64, "HSE06-D3(BJ)": 2.08}, "dipole_e_Å": 0.05}, {"state": "the path's start", "is": "a minimum", "energy_eV": -0.29, "lengths_Å": {"Si49–O81": 3.39, "Si52–H82": 4.22, "O81–H82": 0.96, "Si49–Si52": 2.41}}, {"state": "the saddle", "is": "a saddle", "energy_eV": 0.8, "lengths_Å": {"Si49–O81": 1.88, "Si52–H82": 2.23, "O81–H82": 1.01, "Si49–Si52": 3.11}, "angles_deg": {"H82–O81–Si49": 99, "Si52–Si49–O81": 71, "O81–H82–Si52": 141, "Si49–Si52–H82": 47}, "imaginary_wavenumber_per_cm": 235, "stiff_vibrations_per_cm": [1385, 2056, 2836, 3673], "bonded_neighbours_Å": {"Si49": "F80 1.64, O81 1.88, Si48 2.33, Si41 2.34", "Si52": "H75 1.51, Si44 2.34, Si43 2.34", "O81": "H83 0.97, H82 1.01, Si49 1.88", "H82": "O81 1.01"}, "loewdin_charges_e": {"Si49": 0.92, "Si52": -0.17, "O81": -0.58, "H82": 0.38, "mean of all atoms": 0.04}, "gap_eV": {"r²SCAN+rVV10": 1.68, "HSE06-D3(BJ)": 2.11}, "dipole_e_Å": 0.41}, {"state": "the path's end", "is": "a minimum", "energy_eV": -1.15, "lengths_Å": {"Si49–O81": 1.64, "Si52–H82": 1.48, "O81–H82": 2.51, "Si49–Si52": 4.22}, "stiff_vibrations_per_cm": [2160, 2228, 3840], "bonded_neighbours_Å": {"Si49": "F80 1.61, O81 1.64, Si48 2.34, Si41 2.35", "Si52": "H82 1.48, H75 1.49, Si44 2.35, Si43 2.35", "O81": "H83 0.96, Si49 1.64", "H82": "Si52 1.48"}, "loewdin_charges_e": {"Si49": 1.16, "Si52": 0.28, "O81": -0.74, "H82": -0.05, "mean of all atoms": 0.04}, "gap_eV": {"r²SCAN+rVV10": 1.71, "HSE06-D3(BJ)": 2.15}, "dipole_e_Å": 0.07}]}, "structures": {"about": "Positions in Å of the reacting groups and the atoms that hold them, with the vacuum along +z. The minima and saddles are r²SCAN+rVV10's. The slab is periodic in its plane, so two bonded atoms may be printed a cell apart.", "the path's start": "Si41 4.15 6.73 13.74; Si43 4.01 1.43 13.72; Si44 6.72 4.15 13.75; Si48 1.42 4.00 13.71; Si49 3.23 4.90 14.91; Si52 4.94 3.20 14.96; H75 5.27 2.80 16.35; F80 2.79 5.29 16.43; O81 5.44 5.34 17.45; H82 5.79 6.13 17.86; H83 4.48 5.42 17.53", "the saddle": "Si41 4.19 6.75 13.70; Si43 4.03 1.44 13.75; Si44 6.72 4.11 13.74; Si48 1.39 3.96 13.71; Si49 2.78 5.36 14.95; Si52 5.00 3.17 15.00; H75 5.64 2.52 16.20; F80 1.73 6.47 15.56; O81 3.19 4.97 16.74; H82 4.01 4.40 16.59; H83 3.34 5.73 17.32", "the path's end": "Si41 4.14 6.77 13.72; Si43 4.03 1.40 13.75; Si44 6.76 4.12 13.74; Si48 1.37 4.01 13.72; Si49 2.64 5.49 15.01; Si52 5.64 2.52 15.04; H75 6.68 1.49 15.32; F80 1.62 6.57 15.64; O81 3.30 4.65 16.25; H82 5.18 3.00 16.37; H83 4.01 5.05 16.76"}, "run_times": ["r²SCAN+rVV10 relaxation, with the learned potential PET-MAD choosing the steps, 9 runs (80 to 83 atoms): 25 to 99 s each on 16 vCPUs (AMD EPYC, Intel Xeon, Intel Xeon 6975P-C).", "r²SCAN+rVV10 single point, with a search for lower electronic states, 12 runs (80 to 83 atoms): 44 to 105 s each on 16 vCPUs (AMD EPYC, Intel Xeon, Intel Xeon 6975P-C).", "search for the step's paths with the learned potential PET-MAD and D3(BJ) (83 atoms): 1,889 s on 16 vCPUs (AMD EPYC).", "starts for a second search with the learned potential PET-MAD and D3(BJ) (83 atoms): 434 s on 8 vCPUs (AMD EPYC).", "searches for saddles and their ends with a learned potential, and not DFT (83 atoms): 26 s on one shared H100.", "single points on a second search's paths with the learned potential PET-MAD and D3(BJ) (83 atoms): 27 s on 4 vCPUs (AMD EPYC).", "r²SCAN+rVV10 relaxation of a molecule in the DFT code, with the learned potential PET-MAD choosing the steps (3 atoms): 12 s on 8 vCPUs (AMD EPYC).", "r²SCAN+rVV10 single point of a molecule in the DFT code, with a search for lower electronic states (3 atoms): 12 s on 8 vCPUs (AMD EPYC).", "r²SCAN+rVV10 search for saddles and their ends in the DFT code, with the learned potential PET-MAD choosing the steps (83 atoms): 547 s on 16 vCPUs (AMD EPYC).", "search for the lowest product with the learned potential PET-MAD and D3(BJ) (83 atoms): 307 s on 16 vCPUs (AMD EPYC).", "first guesses at the step's saddles with the learned potential PET-MAD and D3(BJ) (83 atoms): 273 s on 16 vCPUs (AMD EPYC).", "relaxations with a learned potential, and not DFT (83 atoms): 22 s on one shared H100.", "checks of the proposed structures with the learned potential PET-MAD and D3(BJ) (83 atoms): 16 s on 8 vCPUs (AMD EPYC).", "rev-vdW-DF2 single point of a molecule in the DFT code, with a search for lower electronic states (3 atoms): 13 s on 8 vCPUs (AMD EPYC).", "RPBE single point of a molecule in the DFT code, with a search for lower electronic states (3 atoms): 6 s on 8 vCPUs (AMD EPYC).", "HSE06-D3(BJ) single point of a molecule in the DFT code, with a search for lower electronic states (3 atoms): 12 s on 8 vCPUs (AMD EPYC).", "ωB97M-V single point of a molecule in the DFT code, with a search for lower electronic states (3 atoms): 32 s on 8 vCPUs (AMD EPYC).", "rev-vdW-DF2 single point, with a search for lower electronic states (80 atoms): 32 s on 16 vCPUs (AMD EPYC).", "RPBE single point, with a search for lower electronic states (80 atoms): 26 s on 16 vCPUs (AMD EPYC).", "HSE06-D3(BJ) single point, with a search for lower electronic states (80 atoms): 17 s on one H200.", "ωB97M-V single point, with a search for lower electronic states (80 atoms): 32 s on one H200.", "rev-vdW-DF2 single points on 3 structures in the DFT code, with a search for lower electronic states (83 atoms): 260 s on 16 vCPUs (AMD EPYC 9755).", "RPBE single points on 3 structures in the DFT code, with a search for lower electronic states (83 atoms): 191 s on 16 vCPUs (AMD EPYC 9755).", "HSE06-D3(BJ) single points on 3 structures in the DFT code, with a search for lower electronic states (83 atoms): 43 s on one H100.", "ωB97M-V single points on 3 structures in the DFT code, with a search for lower electronic states (83 atoms): 104 s on one H100.", "r²SCAN+rVV10 force constants by finite differences in the DFT code, 4 runs (80 to 83 atoms): 374 to 1,180 s each on 16 vCPUs (AMD EPYC, AMD EPYC 9755).", "r²SCAN+rVV10 force constants by finite differences in the DFT code (3 atoms): 34 s on 8 vCPUs (AMD EPYC).", "single points of a molecule or a capped cluster in HSE06-D3(BJ), ωB97M-V, r²SCAN+rVV10, in a triple-zeta basis, in the DFT code, 5 runs (3 to 26 atoms): 4 to 60 s each on 8 vCPUs (AMD EPYC, AMD EPYC 9755, Intel Xeon).", "CCSD(T) of a molecule or a capped cluster in a triple-zeta basis, with MP2 in a quadruple-zeta one, in the DFT code, 4 runs (23 to 26 atoms): 82 to 430 s each on 32 vCPUs (AMD EPYC, Intel Xeon, Intel Xeon 6975P-C).", "CCSD(T) of a molecule or a capped cluster in a triple-zeta basis, with MP2 in a quadruple-zeta one, in the DFT code (3 atoms): 4 s on 8 vCPUs (AMD EPYC)."]}